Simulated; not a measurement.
{"formula": "Ca2ZnSbN", "space_group": "P4/mmm", "property": "band gap", "method": {"name": "HSE06, without phonons or spin–orbit coupling, but for the values that name the coupling", "program": "dft", "known_error": "In our tests HSE06 closed several narrow gaps, of up to 0.3 eV, and an optical one of 0.75 eV. A zero can also be false where the real crystal has a lower symmetry."}, "notes": ["The calculation keeps the crystal's symmetry, so it could miss a gap that needs orbitals or charges to order, or atoms to pair."], "values": {"band_gap_eV": 0.0, "band_gap_with_spin_orbit_eV": 0.0}, "structure": {"cell": {"a": 4.991, "c": 4.022}, "sites": [["Ca", "2e", 0, 0.5, 0.5], ["Zn", "1a", 0, 0, 0], ["Sb", "1c", 0.5, 0.5, 0], ["N", "1b", 0, 0, 0.5]], "relaxed_in": "r²SCAN", "starting_structure": "a calculated one from the Alexandria database"}, "ground_state": {"method": "r²SCAN", "program": "dft", "energy_above_hull_meV_per_atom": 49, "band_gap_eV": 0.0, "band_gap_with_spin_orbit_eV": 0.0, "magnetic_order": "none"}, "notes_on_the_results": {"notes": ["When HSE06 is made self-consistent with spin–orbit coupling, there is still no gap."]}, "run_times": {"this_property": ["HSE06 single point with band energies (5 atoms, 224 k-points, bands at 7 k-points): 85 s on 16 vCPUs (AMD EPYC).", "r²SCAN+SOC single point with band energies (5 atoms, 250 k-points, with a search for the band edges over many further k-points): 13 s on 16 vCPUs (AMD EPYC).", "HSE06+SOC single point with band energies (5 atoms, 224 k-points, bands at 2 k-points): 4.7 min on 16 vCPUs (AMD EPYC).", "Together these used 1.7 vCPU-hours."]}}